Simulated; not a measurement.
{"material": "amorphous SiO₂/largely crystalline HfO₂ with an oxide layer of 50% Bi and 50% La", "family": "dipole layers between amorphous silica and largely crystalline hafnia", "design": {"dopant": "La", "codopant": "Bi", "share": 50}, "added_cations_1e14_per_cm2": {"Bi": 3.63, "La": 3.63}, "method": "Learned potentials made this structure. NEP89 quenched the two films, and PET-MAD relaxed them, and then, with every mass set to 25 u, melted the middle of the stack at 5000 K, held it at 3200 K for 4.5 ps, cooled it to 1400 K in 9 ps and then to 100 K, and relaxed it. r²SCAN at 500 eV (PAW, Γ point, dipole correction) then relaxed it for up to 12 steps, towards 0.12 eV/Å. Atoms tagged 0 stayed where the potentials put them, and those tagged 2 moved as one body. The undoped stacks' and crystalline oxides' values were calculated beforehand in the DFT code, with the same PAW files. A threshold shift is the vacuum step of a blank, which is the same stack with a layer of HfO₂, less this stack's.", "check_against_measurements": "This method missed its check: for six elements, differences between mean shifts were 0.32 V off, where 0.25 was allowed and predicting no change gives 0.44. That supports a large change's direction, and not its size. The other quantities are unchecked. No measured shift was compared for Bi.", "limits": "There is no silicon channel, gate metal or fixed charge, and the layer was put at the interface by hand. The potentials have no explicit long-range electrostatics. PET-MAD's energies favour large dipoles more than r²SCAN's do, so it probably exaggerates differences between layers. The slab's free faces can set its gap. The melt's height is fixed by an assumed volume for each oxide, which the added thickness mostly repeats.", "note": "This is one small glass. Its step scatters from glass to glass by 0.6 to 1.2 V, depending on the layer, so only the mean of many is a prediction. A state's shares are as the DFT code divides it among the atoms, and another division would give other shares.", "zero_of_the_shifts": "The blank only adds HfO₂ to HfO₂, which should shift nothing, yet its vacuum step lies 0.26 ± 0.05 V from that of the stack with no layer, for an unknown cause. So the zero of these shifts is unsure by about that much, and those from the blank were mostly more negative than the measured ones.", "threshold_shift_of_all_cells_V": {"mean": -0.727, "standard_error": 0.077, "cells": 128, "mean_from_the_stack_with_no_layer": -0.463}, "r2SCAN": {"vacuum_step_hafnia_less_silica_eV": 0.605, "slab_gap_eV": 3.52, "highest_filled_state_shares": {"Si": 0.0, "O": 0.95, "Hf": 0.05, "Bi": 0.0, "La": 0.0}, "lowest_empty_state_shares": {"Si": 0.03, "O": 0.49, "Hf": 0.0, "Bi": 0.41, "La": 0.07}, "threshold_shift_V": -2.383, "largest_force_left_eV_per_angstrom": 0.414, "dopants": {"Bi": {"effective_coordination_number": 3.7, "oxygen_bond_angstrom": 2.186, "share_of_its_oxygens_on_Si": 0.15, "share_of_its_oxygens_on_Hf": 0.54}, "La": {"effective_coordination_number": 5.13, "oxygen_bond_angstrom": 2.4, "share_of_its_oxygens_on_Si": 0.2, "share_of_its_oxygens_on_Hf": 0.6}}, "Si_O_Si_bridges": 46, "oxygens_on_one_Si": 4, "O_O_bonds": 0}, "structure_from_the_learned_potentials": {"cell_angstrom": [10.5, 10.5, 30.0], "elements": "Si O O Si O O O O O O O O O O Si O O O O Si O Si O Si O O O Si O O Si O Si Si O O O O O Si O O Si Si Si Si Si O O O O O O Si Si O O O Si Si Si Si O O O O O O Si Si O O O O O Hf O O Hf Hf O O O Hf Hf O Hf O Hf O O Hf O O O O O O O O O O Hf Hf O Hf O Hf Hf Hf O O Hf O O O O O O O O Hf O O O O O O Hf O O Hf O Hf Hf O Hf O Hf Hf Hf O O O Bi O O La O O La O O O Bi La Bi O La O O Bi O O", "tags": "01100000110010110111111101010010011001101110101111100110110000110000011012222112121222122211122222122121112111112111221112112121122211112221212211111111111111111111", "positions_angstrom": [[5.218, 5.362, 8.137], [1.143, 6.11, 11.827], [8.198, 3.788, 9.468], [4.324, 3.213, 6.248], [1.137, 1.319, 6.064], [6.629, 0.207, 6.267], [0.399, 10.289, 8.218], [4.559, 6.758, 7.578], [2.546, 4.701, 10.036], [2.825, 1.376, 12.701], [2.836, 3.386, 5.607], [2.194, 7.564, 6.794], [0.856, 8.068, 10.012], [7.838, 1.337, 8.384], [1.736, 3.429, 9.428], [9.525, 6.071, 10.204], [4.456, 1.588, 6.377], [9.094, 9.298, 9.996], [6.255, 6.656, 11.87], [10.276, 1.076, 11.71], [5.4, 5.492, 9.706], [4.514, 9.704, 9.548], [3.766, 0.043, 10.711], [6.534, 2.925, 12.247], [0.028, 6.51, 5.646], [9.355, 10.466, 12.456], [10.154, 7.907, 7.799], [0.122, 7.001, 10.978], [5.563, 3.87, 5.372], [4.366, 4.037, 7.671], [1.826, 2.562, 13.339], [4.326, 9.26, 6.426], [7.028, 4.199, 6.074], [9.467, 4.76, 9.224], [9.788, 7.88, 12.084], [3.38, 8.829, 8.79], [7.637, 2.713, 6.282], [5.547, 8.729, 10.32], [5.438, 4.054, 11.854], [1.472, 2.885, 6.343], [3.773, 6.02, 11.815], [7.393, 8.944, 12.121], [5.937, 8.279, 11.848], [0.607, 7.782, 6.476], [2.435, 5.161, 11.602], [0.201, 0.11, 6.597], [8.877, 9.157, 11.614], [7.795, 3.692, 12.932], [1.056, 0.192, 11.176], [0.332, 2.198, 12.732], [4.941, 8.755, 12.972], [1.792, 2.91, 7.934], [9.182, 0.542, 6.286], [5.233, 5.536, 11.295], [8.067, 2.182, 9.76], [9.522, 5.233, 7.696], [6.893, 2.07, 10.877], [2.312, 2.209, 10.28], [10.381, 8.952, 9.032], [7.81, 1.194, 6.782], [5.103, 0.162, 6.819], [3.623, 8.076, 7.365], [0.212, 3.853, 9.695], [9.432, 1.658, 10.478], [5.194, 0.178, 8.426], [0.514, 9.245, 5.762], [6.644, 5.122, 7.369], [0.252, 3.848, 5.87], [9.777, 5.136, 6.108], [2.516, 0.905, 11.16], [2.283, 3.967, 12.669], [8.309, 4.967, 5.386], [0.141, 3.375, 17.213], [5.452, 8.453, 22.803], [5.454, 5.734, 22.618], [1.956, 6.988, 24.2], [1.955, 5.735, 22.618], [7.629, 4.942, 16.978], [8.988, 6.015, 20.546], [5.45, 1.733, 24.192], [7.207, 9.841, 20.974], [3.701, 0.44, 24.556], [3.663, 9.839, 20.847], [7.202, 9.571, 23.089], [0.203, 4.326, 23.106], [1.95, 3.208, 22.81], [5.865, 0.494, 17.301], [7.199, 2.88, 24.626], [8.949, 1.733, 24.194], [8.952, 3.211, 22.813], [9.708, 1.021, 15.564], [3.641, 3.229, 19.44], [7.282, 4.554, 20.855], [7.201, 8.135, 24.622], [1.946, 0.484, 22.605], [8.956, 5.739, 22.625], [8.949, 0.486, 22.606], [1.954, 8.455, 22.802], [8.92, 7.267, 18.867], [0.2, 2.88, 24.628], [5.451, 0.482, 22.604], [6.888, 2.287, 17.299], [3.702, 4.323, 23.099], [1.891, 0.631, 20.491], [0.205, 4.606, 20.998], [5.486, 5.844, 20.426], [3.704, 8.136, 24.621], [1.964, 6.049, 20.445], [7.373, 3.378, 19.007], [0.276, 3.28, 19.427], [7.189, 7.094, 20.788], [5.416, 4.277, 19.014], [5.453, 6.987, 24.201], [6.828, 0.341, 15.462], [3.78, 7.018, 20.412], [1.928, 2.066, 18.946], [7.199, 0.438, 24.561], [3.706, 5.692, 24.573], [8.029, 6.946, 14.937], [2.024, 4.543, 19.093], [6.998, 1.845, 20.326], [3.703, 9.571, 23.085], [1.723, 7.238, 18.736], [8.842, 9.876, 18.941], [7.203, 5.692, 24.579], [3.763, 4.575, 21.002], [8.953, 8.458, 22.811], [0.139, 9.823, 20.895], [8.912, 0.711, 20.468], [5.453, 3.207, 22.807], [0.21, 5.692, 24.582], [1.949, 1.733, 24.193], [0.196, 7.136, 20.699], [5.317, 0.66, 20.51], [7.301, 8.478, 19.295], [0.219, 1.83, 20.846], [0.204, 9.573, 23.087], [0.198, 0.438, 24.562], [8.955, 6.99, 24.207], [0.143, 8.56, 19.042], [7.202, 4.325, 23.104], [3.653, 1.894, 20.921], [3.7, 2.881, 24.622], [0.207, 8.136, 24.621], [6.356, 6.604, 16.536], [9.079, 2.147, 19.011], [4.254, 10.41, 16.356], [7.973, 2.464, 15.263], [10.468, 8.674, 16.989], [2.003, 2.469, 14.899], [3.572, 8.562, 18.665], [9.144, 4.646, 18.994], [4.737, 1.608, 18.661], [5.788, 6.993, 18.656], [8.729, 5.638, 13.439], [4.79, 0.175, 14.167], [9.771, 5.378, 16.909], [9.548, 4.452, 14.899], [8.859, 9.247, 15.717], [5.711, 9.81, 18.944], [7.082, 8.565, 17.081], [0.988, 1.526, 16.582], [6.001, 1.968, 13.404], [1.715, 9.932, 18.863]]}, "structure_after_r2SCAN": {"cell_angstrom": [10.5, 10.5, 30.0], "elements": "Si O O Si O O O O O O O O O O Si O O O O Si O Si O Si O O O Si O O Si O Si Si O O O O O Si O O Si Si Si Si Si O O O O O O Si Si O O O Si Si Si Si O O O O O O Si Si O O O O O Hf O O Hf Hf O O O Hf Hf O Hf O Hf O O Hf O O O O O O O O O O Hf Hf O Hf O Hf Hf Hf O O Hf O O O O O O O O Hf O O O O O O Hf O O Hf O Hf Hf O Hf O Hf Hf Hf O O O Bi O O La O O La O O O Bi La Bi O La O O Bi O O", "tags": "01100000110010110111111101010010011001101110101111100110110000110000011012222112121222122211122222122121112111112111221112112121122211112221212211111111111111111111", "positions_angstrom": [[5.218, 5.362, 8.137], [1.242, 6.176, 11.801], [8.232, 3.778, 9.481], [4.324, 3.213, 6.248], [1.137, 1.319, 6.064], [6.629, 0.207, 6.267], [0.399, 10.289, 8.218], [4.559, 6.758, 7.578], [2.586, 4.697, 10.043], [2.836, 1.406, 12.7], [2.836, 3.386, 5.607], [2.194, 7.564, 6.794], [0.866, 8.087, 10.004], [7.838, 1.337, 8.384], [1.772, 3.43, 9.436], [9.572, 6.076, 10.198], [4.456, 1.588, 6.377], [9.079, 9.275, 9.967], [6.38, 6.615, 11.721], [10.308, 1.066, 11.648], [5.406, 5.384, 9.701], [4.53, 9.692, 9.549], [3.814, 0.037, 10.732], [6.695, 2.798, 12.315], [0.028, 6.51, 5.646], [9.345, 10.493, 12.37], [10.154, 7.907, 7.799], [0.147, 7.02, 10.993], [5.563, 3.87, 5.372], [4.366, 4.037, 7.671], [1.792, 2.565, 13.358], [4.326, 9.26, 6.426], [7.028, 4.199, 6.074], [9.497, 4.76, 9.236], [9.78, 7.891, 12.075], [3.38, 8.829, 8.79], [7.637, 2.713, 6.282], [5.588, 8.69, 10.23], [5.689, 4.024, 11.926], [1.472, 2.885, 6.343], [3.891, 5.893, 11.859], [7.365, 8.982, 12.083], [5.974, 8.2, 11.755], [0.607, 7.782, 6.476], [2.487, 5.153, 11.618], [0.201, 0.11, 6.597], [8.863, 9.157, 11.595], [8.041, 3.408, 12.968], [1.104, 0.184, 11.144], [0.345, 2.199, 12.655], [4.882, 8.572, 12.826], [1.792, 2.91, 7.934], [9.182, 0.542, 6.286], [5.35, 5.45, 11.303], [8.11, 2.164, 9.762], [9.522, 5.233, 7.696], [6.972, 1.981, 10.898], [2.384, 2.198, 10.246], [10.381, 8.952, 9.032], [7.81, 1.194, 6.782], [5.103, 0.162, 6.819], [3.623, 8.076, 7.365], [0.254, 3.868, 9.694], [9.52, 1.646, 10.376], [5.194, 0.178, 8.426], [0.514, 9.245, 5.762], [6.644, 5.122, 7.369], [0.252, 3.848, 5.87], [9.777, 5.136, 6.108], [2.554, 0.912, 11.166], [2.261, 3.975, 12.691], [8.309, 4.967, 5.386], [-0.396, 2.435, 17.066], [4.936, 7.474, 22.71], [4.937, 4.755, 22.526], [1.44, 6.009, 24.107], [1.438, 4.756, 22.526], [7.573, 4.46, 16.504], [8.44, 5.031, 20.471], [4.934, 0.754, 24.099], [6.69, 8.853, 20.825], [3.184, -0.539, 24.464], [3.199, 8.882, 20.711], [6.685, 8.592, 22.996], [-0.314, 3.347, 23.013], [1.434, 2.229, 22.717], [5.538, -0.104, 17.188], [6.683, 1.901, 24.533], [8.433, 0.754, 24.101], [8.436, 2.232, 22.72], [9.662, 0.226, 15.484], [3.148, 2.337, 19.379], [6.729, 3.622, 20.845], [6.685, 7.156, 24.529], [1.43, -0.494, 22.512], [8.44, 4.76, 22.532], [8.433, -0.493, 22.512], [1.438, 7.476, 22.709], [8.409, 6.307, 18.822], [-0.316, 1.901, 24.535], [4.934, -0.497, 22.511], [6.495, 1.734, 17.192], [3.186, 3.344, 23.006], [1.4, -0.327, 20.372], [-0.31, 3.622, 20.866], [4.982, 4.968, 20.351], [3.188, 7.158, 24.528], [1.436, 5.043, 20.383], [6.811, 2.395, 19.126], [-0.291, 2.313, 19.263], [6.665, 6.156, 20.668], [4.918, 3.447, 18.973], [4.937, 6.008, 24.108], [6.703, -0.228, 15.464], [3.256, 6.064, 20.391], [1.46, 1.116, 18.782], [6.683, -0.541, 24.468], [3.189, 4.712, 24.48], [7.624, 6.527, 14.616], [1.493, 3.587, 18.962], [6.571, 0.872, 20.442], [3.187, 8.592, 22.992], [1.24, 6.258, 18.698], [8.417, 8.909, 18.779], [6.687, 4.713, 24.486], [3.202, 3.622, 20.912], [8.437, 7.479, 22.718], [-0.354, 8.847, 20.808], [8.439, -0.286, 20.373], [4.936, 2.228, 22.714], [-0.306, 4.713, 24.489], [1.433, 0.754, 24.1], [-0.326, 6.169, 20.625], [4.852, -0.29, 20.42], [6.778, 7.55, 19.147], [-0.262, 0.86, 20.68], [-0.312, 8.594, 22.994], [-0.319, -0.541, 24.469], [8.439, 6.011, 24.114], [-0.33, 7.569, 19.043], [6.686, 3.346, 23.011], [3.128, 0.918, 20.784], [3.184, 1.902, 24.529], [-0.309, 7.157, 24.528], [6.108, 5.882, 16.184], [8.514, 1.148, 18.924], [4.007, 10.284, 16.057], [8.084, 1.988, 15.52], [9.918, 7.259, 16.892], [1.841, 2.418, 14.916], [3.145, 7.552, 18.67], [8.501, 3.652, 18.939], [4.518, 0.904, 18.692], [5.26, 6.184, 18.516], [8.887, 5.334, 13.447], [4.833, 0.021, 13.977], [9.647, 4.916, 17.032], [9.801, 4.305, 14.941], [8.54, 8.599, 15.785], [5.237, 9.012, 18.717], [6.696, 7.748, 16.951], [0.949, 0.969, 16.384], [6.088, 1.861, 13.448], [1.207, 8.951, 18.742]]}, "run_times": ["melt and quench of 2 cells with the learned potential PET-MAD, 64 runs (164 atoms): 2,328 to 7,603 s each on 4 vCPUs (AMD EPYC, Intel Xeon).", "r²SCAN relaxation, 128 runs (164 atoms): 131 to 1,027 s each on 16 vCPUs (AMD EPYC, Intel Xeon).", "HSE06 single point, 4 runs (164 atoms): 417 to 1,067 s each on 16 vCPUs (AMD EPYC, Intel Xeon)."]}